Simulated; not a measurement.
{"formula": "La", "space_group": "Fm-3m", "property": "surface energy and work function", "of": {"face": "(1 1 0)", "termination": "La, with La at 1.87 Å beneath it as cut"}, "method": {"name": "r²SCAN on a slab", "program": "dft", "known_error": "In our r²SCAN tests, work functions were 0.2 eV too low on average and up to 0.7 (37 faces of 16 crystals), and five elements' mean surface energies within 21% of measurement; compounds' are untested."}, "notes": ["The surface stress is rough: in our test on one face of a metal, it went from 0.8 to 1.9 N/m with the mesh and the thickness.", "The cut breaks 30.4 La–La (3.74 Å) bonds per nm², for the two new faces together.", "The slab is bare and stoichiometric. A learned potential (PET-OMat) chose its cut and starting positions, from which r²SCAN relaxed it. A reconstruction may have been missed, and no other thickness was tried.", "The remaining notes are on the crystal's structure and ground state.", "A real form can lie above another if it is made at high pressure or temperature. DFT can also misrank two forms, as r²SCAN puts rutile above anatase, and hcp Co above bcc."], "values": {"surface_energy_J_per_m2": 0.81, "work_function_eV": 2.79, "tensile_surface_stress_averaged_over_directions_N_per_m": 1.0, "outer_atoms_move_out_from_slab_middle_A": {"La": -0.12}}, "measured": ["Measured on La (P63/mmc): work function 3.3 eV (value at 0 K).", "Measured on La (P63/mmc): work function 3.5 eV (photoelectric measurement).", "Measured on La (P63/mmc): work function 3.3 eV (thermal work function)."], "structure": {"cell": {"a": 5.286}, "sites": [["La", "4a", 0, 0, 0]], "relaxed_in": "r²SCAN", "starting_structure": "a measured one from the Crystallography Open Database", "slab": {"atoms": 16, "thickness_A": 14.9, "surface_cell": {"a": 3.74, "b": 10.57, "gamma": 90.0}}}, "ground_state": {"method": "r²SCAN", "program": "dft", "energy_above_hull_meV_per_atom": 12, "magnetic_order": "none"}, "notes_on_the_results": {"notes": ["Relaxing doubles the face's cell.", "Another cut of this face gives 0.77 J/m².", "The remaining notes are on the crystal's structure and ground state.", "Another structure of this formula, a measured one (COD 9008525) in space group P6_3/mmc, lies 11 meV per atom below the crystal."]}, "run_times": {"this_property": ["The learned potential PET-OMat, first guess at the structure, which DFT may not use (1 atom): 7 s on 4 vCPUs (Intel Xeon).", "The learned potential PET-OMat, screening and relaxations of candidate slabs, 3 runs (at most 112 atoms): from 14 s (1 face) to 30 s (7 faces) on 16 vCPUs (AMD EPYC), summing to 61 s.", "r²SCAN relaxation in a fixed cell, 2 runs (100 k-points, cell with vacuum): 12 s (5 atoms, 3 steps) and 26 s (6 atoms, 5 steps) on 4 vCPUs (AMD EPYC).", "r²SCAN relaxation in a fixed cell, 2 runs (16 atoms, 40 k-points, cell with vacuum): 53 s (6 steps) and 2.1 min (7 steps) on 16 vCPUs (AMD EPYC).", "r²SCAN single point, 4 runs: from 11 s (5 atoms, 225 k-points, cell with vacuum) to 25 s (6 atoms, 225 k-points, cell with vacuum) on 4 vCPUs (AMD EPYC), summing to 66 s.", "r²SCAN single point, 3 runs: from 20 s (2 atoms, 3,150 k-points) to 98 s (16 atoms, 90 k-points, cell with vacuum) on 16 vCPUs (AMD EPYC), summing to 2.6 min.", "Together these used 1.9 vCPU-hours.", "These runs were for 4 cuts of its faces together."]}}